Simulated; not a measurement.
{"formula": "LiBr", "space_group": "P6_3mc", "property": "spin–orbit splittings at the band edges", "method": {"name": "r²SCAN with spin–orbit coupling", "program": "dft", "known_error": "In our tests on 11 semiconductors with no atom heavier than tellurium, r²SCAN's split-off energies were typically 5% under the measured ones (in Carrier and Wei, arXiv:cond-mat/0403409), while its gaps are usually too narrow, and its spin splittings have had only one test against measurement (Sakano et al., arXiv:1205.3005)."}, "notes": ["The bands, and so the gap, were made self-consistent with spin–orbit coupling, with no atom moved.", "The remaining notes are on the crystal's structure and ground state.", "The gap of a halide in r²SCAN is typically 25 to 35% too narrow, by our tests."], "values": {"r²SCAN_gap_without_the_coupling_eV": 5.64, "r²SCAN_gap_with_the_coupling_eV": 5.49, "valence_top_at": "Γ", "conduction_bottom_at": "Γ", "valence_spin_splitting_meV": 0, "valence_spin_splitting_coefficient_α_eV_Å": "under 0.05", "conduction_spin_splitting_meV": 0, "conduction_spin_splitting_coefficient_α_eV_Å": "under 0.05"}, "measured": ["Measured on LiBr (Fm-3m): band gap 7.6 eV.", "Measured on LiBr (rock salt, Fm-3m): band gap 7.6 eV (mostly low-temperature values)."], "structure": {"cell": {"a": 4.157, "c": 6.688}, "sites": [["Li", "2b", "1/3", "2/3", 0], ["Br", "2b", "1/3", "2/3", 0.3794]], "relaxed_in": "r²SCAN", "starting_structure": "a calculated one from the Materials Cloud three-dimensional crystals database, as copied in the data set Massive Atomic Diversity"}, "ground_state": {"method": "r²SCAN", "program": "dft", "energy_above_hull_meV_per_atom": 0, "magnetic_order": "none"}, "notes_on_the_results": {"notes": ["Without the coupling, the valence edge at Γ has three levels within 60 meV. With it, the second pair of levels there lies 42 meV lower than the first, and the third 396 meV lower. The closest fit to one threefold level has a split-off energy of 372 meV. That doesn't count as a value, since without the coupling another level lies 364 meV lower, and the coupling here may be strong enough to mingle the two.", "Without the coupling, the conduction edge isn't a threefold level that lies clear of the other bands, so it gets no split-off energy.", "Spins at the valence edge: the band's two branches lie within 1 meV of each other. Near Γ they have no splitting that is linear in k, or one with a coefficient under 0.05 eV Å. The fit gives about 0.016, which is too small to be resolved here.", "Spins at the conduction edge: the band's two branches lie within 1 meV of each other. Near Γ they have no splitting that is linear in k, or one with a coefficient under 0.05 eV Å."]}, "run_times": {"this_property": ["r²SCAN+SOC single point with band energies (4 atoms, 144 k-points, with a search for the band edges over many further k-points): 5 s on 16 vCPUs (AMD EPYC)."]}}